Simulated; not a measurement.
{"formula": "Ti12AlSn3", "space_group": "Pmmm", "property": "orbital make-up of the electronic states", "method": {"name": "r²SCAN, with Löwdin's projections of the states", "program": "our DFT code", "known_error": "In our tests on 61 crystals, our DFT code and VASP agreed within 0.05 eV on a centre and 1 point on a share nine times in ten, but another choice of orbitals often changes a share by 10 to 60% of itself, and typically moves a centre by 0.1 eV, or by 0.3 for an early metal's d and 0.7 for a metal's p."}, "notes": ["Our DFT code projects the states on free atoms' orbitals, made orthogonal by Löwdin's method, and our own script averages over energy, so counts and shares are approximate.", "A shell's centre is the mean energy of the middle 80% of its filled states, over all its element's atoms, and its marks are the means around their 10% and 90% points. Its count includes its share of the bonds, so a formally empty shell has one too.", "Energies are from the Fermi level, and states are counted down to −17 eV. A shell may have gaps between its marks, so its centre is a mean and needn't be a level. Weight in a distant band can pull a mark far out, and the centre too.", "Densities of states are of both spins, and are converged to about 5%, except beside narrow peaks and in dips. Those at the Fermi level are averaged over about 0.1 eV, so beside a steep edge they take in its tail.", "The rest of the states lies in shells that aren't named, such as most elements' outer s, or in no orbital, as between the atoms. Most metals' empty p shells aren't projected on, so their neighbours' counts and shares take in part of that weight.", "These states are calculated without spin–orbit coupling, which would split Sn 5p.", "The remaining notes are on the crystal's structure and ground state.", "r²SCAN can give a metal moments that are too large, or that the real one lacks, and can choose the wrong order."], "caution": "The crystal's structure or ground state is in some doubt; see the notes after the results.", "structure": {"cell": {"a": 5.267, "b": 5.253, "c": 10.379}, "sites": [["Ti", "2i", 0.2548, 0, 0], ["Ti", "2j", 0.2499, 0, 0.5], ["Ti", "2r", 0, 0.5, 0.1189], ["Ti", "2r", 0, 0.5, 0.3733], ["Ti", "4v", 0.5, 0.2509, 0.2436], ["Al", "1f", 0.5, 0.5, 0], ["Sn", "1h", 0.5, 0.5, 0.5], ["Sn", "2q", 0, 0, 0.2496]], "relaxed_in": "r²SCAN", "starting_structure": "a calculated one from the Alexandria database"}, "values": {"filled_shells": {"Ti 3d": {"electrons_per_atom": 2.9, "centre_eV": -1.32, "lower_mark_eV": -3.3, "upper_mark_eV": -0.3}, "Al 3p": {"electrons_per_atom": 2.8, "centre_eV": -2.22, "lower_mark_eV": -4.1, "upper_mark_eV": -0.9}, "Sn 5s": {"electrons_per_atom": 1.4, "centre_eV": -8.33, "lower_mark_eV": -9.0, "upper_mark_eV": -6.0}, "Sn 5p": {"electrons_per_atom": 3.4, "centre_eV": -3.07, "lower_mark_eV": -4.6, "upper_mark_eV": -1.4}}, "states_at_the_fermi_level_per_eV_per_atom": 0.78, "mean_states_per_eV_per_atom_in_ranges_from_the_fermi_level": {"−1.5 to 0 eV": 1.09, "−0.3 to 0 eV": 0.92, "0 to 0.3 eV": 0.97, "0 to 1.5 eV": 1.0}, "shares_at_the_fermi_level_percent": {"Ti 3d": 86, "Sn 5p": 3, "Al 3p": 1, "the rest": 9}, "states_at_the_fermi_level_per_eV_per_atom_of_its_element": {"Ti 3d": 0.9, "Al 3p": 0.19, "Sn 5s": 0.013, "Sn 5p": 0.13}}, "ground_state": {"method": "r²SCAN", "program": "our DFT code", "energy_above_hull_meV_per_atom": 24, "magnetic_order": "ferromagnetic", "kind_of_order_is_decided_in_this_method": false}, "notes_on_the_results": {"notes": ["Within 1.5 eV of the Fermi level the density of states, per eV and atom and averaged over about 0.1 eV, is highest (1.38) at −1.00 eV. Within 1.5 eV of the Fermi level it is lowest (0.71) at +1.40 eV.", "The remaining notes are on the crystal's structure and ground state.", "The magnetic order is undecided, since the lowest states are too close to rank with confidence."]}, "run_times": {"this_property": ["Our DFT code, r²SCAN single point with density of states (16 atoms, 196 k-points, 1,183-point k-mesh for the density of states, spin-polarised): 6.7 min on 16 vCPUs (AMD EPYC)."]}}